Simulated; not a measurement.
{"formula": "AlPO4", "space_group": "P6_222", "property": "surface energy and band edges", "of": {"face": "(1 0 -1 0)", "termination": "half a plane of AlP, with 2 O at 0.86 Å beneath it as cut"}, "method": {"name": "r²SCAN on a slab, with HSE06 for the band edges that are marked so", "program": "dft", "known_error": "In our tests on ten faces, ionisation energies were on average 0.4 eV off in HSE06 and 0.8 in r²SCAN, and up to 1.1 and 1.7 too low (MgO), and seven faces' affinities 0.3 and 0.4 eV off on average, and up to 0.9 and 1.2; the surface energy is untested."}, "notes": ["The cut parts groups that share a corner in the crystal, and leaves the bridging O on only one of them. Such a face may bond again in a way that wasn't found, and lie much lower.", "The band edges are the crystal's own, and leave out the face's states in the gap.", "The cut leaves half of one plane on each side, and a face that ends in a whole plane can have very different values.", "The cut breaks 3.5 Al–O (1.73 Å) and 3.5 P–O (1.52 Å) bonds per nm², for the two new faces together.", "The slab is bare and stoichiometric. A learned potential (PET-OMat) chose its cut and starting positions, from which r²SCAN relaxed it, with its middle held. A reconstruction may have been missed.", "The remaining notes are on the crystal's structure and ground state.", "A real form can lie above another if it is made at high pressure or temperature. DFT can also misrank two forms, as r²SCAN puts rutile above anatase, and hcp Co above bcc.", "The gap in r²SCAN is typically 20 to 30% too narrow, by our tests."], "caution": "Some of these results are doubtful; see the notes after them.", "values": {"surface_energy_J_per_m2": 1.68, "ionisation_energy_eV": 8.28, "electron_affinity_eV": 2.05, "ionisation_energy_hse06_eV": 9.13, "electron_affinity_hse06_eV": 1.7, "gap_at_face_eV": 1.93, "filled_surface_states_above_valence_top_eV": 1.93, "empty_surface_states_below_conduction_bottom_eV": 2.37, "tensile_surface_stress_averaged_over_directions_N_per_m": 2.2, "outer_atoms_move_out_from_slab_middle_A": {"Al": -1.44, "P": -0.01}}, "structure": {"cell": {"a": 5.122, "c": 11.27}, "sites": [["Al", "3c", 0.5, 0, 0], ["P", "3d", 0.5, 0, 0.5], ["O", "12k", 0.1939, 0.4203, 0.2441]], "relaxed_in": "r²SCAN", "starting_structure": "a measured one from the Crystallography Open Database", "slab": {"atoms": 180, "thickness_A": 22.2, "surface_cell": {"a": 10.24, "b": 12.38, "gamma": 65.6}}}, "ground_state": {"method": "r²SCAN", "program": "dft", "energy_above_hull_meV_per_atom": 14, "magnetic_order": "none"}, "notes_on_the_results": {"notes": ["Relaxing forms new O–O bonds of 1.51 Å.", "It moves Al atoms by up to 2.0 Å, so the values are of a face that has rearranged, and may no longer end as it was cut.", "The face's states suggest that broken P–O bonds are left dangling, and a face that rebonds can have a far lower energy and other band edges.", "The gap is wider than any in our tests, so the band edges may be off by more than in those.", "Another cut of this face, which the learned potential puts about as low or lower, wasn't calculated to the end or failed a check.", "The remaining notes are on the crystal's structure and ground state.", "Its volume ends 5% larger than in the measured structure from which it began, which is beyond the usual error.", "The crystal lies 14 meV per atom above another structure of this formula, a measured one (COD 9010367) in space group P3_121."]}, "run_times": {"this_property": ["The learned potential PET-OMat, first guess at the structure, which DFT may not use (18 atoms): 9 s on 4 vCPUs (AMD EPYC).", "The learned potential PET-OMat, screening and relaxations of candidate slabs, 3 runs (at most 128 atoms): from 12 min to 18 min (both of those: 1 face) on 16 vCPUs, summing to 48 min.", "r²SCAN relaxation in a fixed cell, 8 runs (cell with vacuum): from 51 s (54 atoms, 8 k-points, 7 steps) to 4.3 min (180 atoms, 4 k-points, 12 steps) on 16 vCPUs (AMD EPYC), summing to 16 min.", "r²SCAN single point, 12 runs: from 21 s (108 atoms, 2 k-points, cell with vacuum) to 11 min (180 atoms, 30 k-points, cell with vacuum) on 16 vCPUs (AMD EPYC), summing to 21 min.", "r²SCAN single point, 5 runs: from 24 s (36 atoms, 24 k-points) to 98 s (54 atoms, 3 k-points, cell with vacuum) on 4 vCPUs, summing to 4.2 min.", "r²SCAN single point with band energies, 4 runs (cell with vacuum): from 87 s (90 atoms, 8 k-points, bands at 18 k-points) to 3.1 min (180 atoms, 4 k-points, bands at 14 k-points) on 16 vCPUs (AMD EPYC), summing to 9.4 min.", "r²SCAN single point with band energies (18 atoms, 32 k-points, bands at 1 k-point): 10 s on 4 vCPUs (AMD EPYC).", "HSE06 single point with band energies (18 atoms, 32 k-points, bands at 2 k-points): 20 s on 16 vCPUs (Intel Xeon).", "HSE06 single point, 2 runs (cell with vacuum): 6.7 min (54 atoms, 3 k-points) and 22 min (108 atoms, 2 k-points) on 16 vCPUs (AMD EPYC).", "Together these used 33 vCPU-hours.", "These runs were for 4 cuts of its faces together."]}}